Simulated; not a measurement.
{"formula": "Cs2NaAlF6", "space_group": "R-3m", "property": "quasiparticle band gap", "method": {"name": "G₀W₀ from r²SCAN, without phonons or spin–orbit coupling, but for the values that name the coupling", "program": "dft", "known_error": "In our tests on 11 crystals to which it gave over 7 eV, G₀W₀ from r²SCAN missed the measured band gap by 0.45 eV on average and by up to 0.9, and was too wide in all five oxides and too narrow in three of four fluorides."}, "notes": ["For the gap with spin–orbit coupling, each band edge is moved as the coupling moves it in r²SCAN.", "Excitons absorb light below this gap: in our calculations on halides by 0.1 eV in a network with a narrow gap, as in PbI₂, and by 0.5 to 2.3 eV where the gap is wide or the complexes are separate, as in NaCl, LiF and Cs₂TiBr₆.", "The DFT code gives the quasiparticle levels, and our own scripts extrapolate them in plane waves and k-points and interpolate them onto a denser mesh of k-points.", "Coordinates of k are in the reciprocal axes of the conventional cell."], "caution": "Some of these results are doubtful; see the notes after them.", "values": {"band_gap_eV": 11.7, "gap_type": "indirect, but nearly direct", "valence_top_at": "near k = (0, 0.24, 1.28)", "conduction_bottom_at": "Γ", "least_direct_gap_eV": 11.72, "least_direct_gap_at": "Γ", "numerical_error_eV": 0.16, "quasiparticle_weight_at_valence_top": 0.82, "quasiparticle_weight_at_conduction_bottom": 0.9, "gap_between_the_same_states_in_r²SCAN_eV": 7.97, "gap_between_the_same_states_with_bare_exchange_eV": 19.2, "band_gap_with_spin_orbit_eV": 11.69, "least_direct_gap_with_spin_orbit_eV": 11.72}, "structure": {"cell": {"a": 6.168, "c": 29.746}, "sites": [["Cs", "6c", 0, 0, 0.128], ["Cs", "6c", 0, 0, 0.2808], ["Na", "6c", 0, 0, 0.402], ["Al", "3a", 0, 0, 0], ["Al", "3b", 0, 0, 0.5], ["F", "18h", 0.1368, 0.8632, 0.4635], ["F", "18h", 0.1411, 0.8589, 0.035]], "relaxed_in": "r²SCAN", "starting_structure": "a measured one from the Crystallography Open Database"}, "ground_state": {"method": "r²SCAN", "program": "dft", "energy_above_hull_meV_per_atom": 0, "band_gap_eV": 7.97, "magnetic_order": "none"}, "notes_on_the_results": {"notes": ["Other k-points, in another valley or along a flat band, lie so near an edge in energy that whether the gap is direct is too close to tell. Taken at face value, the valence band is 0.02 eV lower at the zone-boundary point k = (0, 0.5, 1) than at a point near k = (0, 0.24, 1.28).", "In r²SCAN the valence-band top is at Γ, where G₀W₀'s band is too near its own top to tell which is higher.", "On 25 k-points, with the screening and the empty bands cut off at 100 eV, G₀W₀'s gap is an unconverged 10.95 eV. Extrapolating the mesh, from 4 and 25 points, changes that by −0.01 eV. Extrapolating the basis, by runs with harder PAW files and cutoffs of up to 260 eV on a coarser mesh, and by a remainder that is fitted to higher cutoffs in small cells, changes it by +0.76 eV. The numerical error is about ±0.16 eV, mostly from the basis.", "Leaving out phonons usually makes so wide a gap wider than the real one, but G₀W₀ itself can fall short here, and the two errors then partly cancel: against measured gaps with the phonons' narrowing removed, G₀W₀ from r²SCAN was 0.3 eV too narrow in MgO and 0.9 in LiF.", "Spin–orbit coupling changes r²SCAN's gap by under 0.02 eV.", "The remaining notes are on the crystal's structure and ground state.", "Learned potentials relaxed some other structures of this formula and put them higher, and DFT didn't calculate them, so one may still be lower."]}, "run_times": {"this_property": ["G₀W₀@r²SCAN quasiparticle energies with their ground state, 2 runs (20 atoms, 4 k-points): 21 s (814 bands, 100 eV screening cutoff) and 73 s (878 bands, 105 eV screening cutoff) on 4 vCPUs (Intel Xeon).", "G₀W₀@r²SCAN quasiparticle energies with their ground state, 2 runs (20 atoms): 22 s (4 k-points, 1,652 bands, 165 eV screening cutoff) and 33 s (25 k-points, 814 bands, 100 eV screening cutoff) on 16 vCPUs.", "G₀W₀@r²SCAN quasiparticle energies with their ground state (20 atoms, 4 k-points, 3,190 bands, 260 eV screening cutoff): 1.9 min on 60 vCPUs (Intel Xeon).", "r²SCAN single point with band energies, 2 runs (20 atoms, 32 k-points): 9 s (bands at 4 k-points) and 15 s (bands at 2 k-points) on 4 vCPUs (Intel Xeon).", "r²SCAN+SOC single point with band energies (20 atoms, 32 k-points, with a search for the band edges over many further k-points): 13 s on 16 vCPUs (Intel Xeon).", "Together these used 2.3 vCPU-hours."]}}